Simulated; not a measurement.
{"material": "amorphous SiO₂/largely crystalline HfO₂ with an oxide layer of 75% Sr and 25% Eu", "family": "dipole layers between amorphous silica and largely crystalline hafnia", "design": {"dopant": "Eu", "codopant": "Sr", "share": 75}, "added_cations_1e14_per_cm2": {"Eu": 1.81, "Sr": 5.44}, "method": "Learned potentials made this structure. NEP89 quenched the two films, and PET-MAD relaxed them, and then, with every mass set to 25 u, melted the middle of the stack at 5000 K, held it at 3200 K for 4.5 ps, cooled it to 1400 K in 9 ps and then to 100 K, and relaxed it. r²SCAN in VASP at 420 eV (PAW, Γ point, dipole correction) then relaxed it for up to 12 steps, towards 0.12 eV/Å. Atoms tagged 0 stayed where the potentials put them, and those tagged 2 moved as one body. A threshold shift is the vacuum step of a blank, which is the same stack with a layer of HfO₂, less this stack's. The learned potential is poor for open 4f shells, so it melted Y in place of Eu, and only the DFT relaxation tells the two apart. There Eu is trivalent, with its 4f electrons held in the core, so their levels are left out of the gap. Our DFT code has no PAW file of Eu, Gd or Yb with 4f in the core, so VASP calculated these cells. The undoped ones are our DFT code's.", "check_against_measurements": "This method missed its check: for six elements, differences between mean shifts were 0.32 V off, where 0.25 was allowed and predicting no change gives 0.44. That supports a large change's direction, and not its size. The other quantities are unchecked. No measured shift was compared for Eu. Measured with Sr alone, in other stacks: the most negative of five caps of unknown dose (Kirsch et al., Applied Physics Letters, 2008), whose shifts were 0.25 to 0.6 V in size (Sivasubramani et al., VLSI Symposium 2007).", "limits": "There is no silicon channel, gate metal or fixed charge, and the layer was put at the interface by hand. The potentials have no explicit long-range electrostatics. PET-MAD's energies favour large dipoles more than r²SCAN's do, so it probably exaggerates differences between layers. The slab's free faces can set its gap. The melt's height is fixed by an assumed volume for each oxide, which the added thickness mostly repeats.", "note": "This is one small glass. Its step scatters from glass to glass by 0.6 to 1.2 V, depending on the layer, so only the mean of many is a prediction. A state's shares are of its weight inside VASP's PAW spheres, and another division would give other shares.", "zero_of_the_shifts": "The blank only adds HfO₂ to HfO₂, which should shift nothing, yet its vacuum step lies 0.26 ± 0.05 V from that of the stack with no layer, for an unknown cause. So the zero of these shifts is unsure by about that much, and those from the blank were mostly more negative than the measured ones.", "threshold_shift_of_all_cells_V": {"mean": -1.008, "standard_error": 0.083, "cells": 128, "mean_from_the_stack_with_no_layer": -0.743}, "r2SCAN": {"vacuum_step_hafnia_less_silica_eV": -0.289, "slab_gap_eV": 3.524, "highest_filled_state_shares": {"Si": 0.0, "O": 0.93, "Hf": 0.07, "Sr": 0.0, "Eu": 0.0}, "lowest_empty_state_shares": {"Si": 0.0, "O": 0.22, "Hf": 0.77, "Sr": 0.0, "Eu": 0.0}, "threshold_shift_V": -0.871, "largest_force_left_eV_per_angstrom": 0.203, "dopants": {"Eu": {"effective_coordination_number": 4.95, "oxygen_bond_angstrom": 2.27, "share_of_its_oxygens_on_Si": 0.73, "share_of_its_oxygens_on_Hf": 0.27}, "Sr": {"effective_coordination_number": 5.11, "oxygen_bond_angstrom": 2.528, "share_of_its_oxygens_on_Si": 0.59, "share_of_its_oxygens_on_Hf": 0.48}}, "Si_O_Si_bridges": 41, "oxygens_on_one_Si": 14, "O_O_bonds": 0}, "structure_from_the_learned_potentials": {"cell_angstrom": [10.5, 10.5, 29.0], "elements": "Si Si O O Si O Si O Si Si O O O O O O Si O O Si O O Si O O O O O Si O O O O Si O O Si Si O O Si O Si Si O O Si Si O O O O O O Si O O O O O O O Si O O Si O Si Si O O Si O O O O O O Hf O Hf O O O Hf O O O O O O O Hf O O Hf O O O Hf O Hf Hf Hf Hf O Hf O Hf Hf O Hf O O O O O Hf O O Hf Hf O O Hf Hf O O O O O O O O O Hf Hf O O O Hf O Hf Hf O Sr O O O O O Eu Eu Sr Sr O Sr O Sr O Sr", "tags": "01010000111000011101111001001111111001100001110001010110001110011110111022211112211121111122122211112122122121122121211221212111121112221121111211111111111111111", "positions_angstrom": [[4.026, 0.804, 6.051], [9.838, 5.939, 15.571], [7.85, 9.579, 5.204], [1.857, 8.569, 13.862], [6.425, 9.243, 5.962], [7.815, 1.216, 8.418], [9.622, 6.257, 5.88], [5.628, 2.714, 8.698], [8.281, 6.416, 11.348], [2.11, 2.74, 10.708], [3.555, 6.41, 11.232], [0.784, 2.546, 5.36], [5.471, 4.987, 5.411], [0.204, 5.222, 5.179], [9.85, 6.064, 7.498], [7.8, 6.333, 9.803], [7.0, 2.142, 9.498], [2.069, 9.685, 9.142], [6.724, 6.075, 7.472], [6.367, 6.402, 9.034], [9.86, 4.29, 9.048], [3.346, 3.678, 10.069], [9.537, 3.857, 10.522], [9.876, 7.841, 5.533], [8.093, 5.905, 5.37], [5.042, 0.713, 12.914], [2.8, 4.302, 5.299], [1.184, 4.244, 7.372], [1.477, 6.996, 13.866], [6.33, 1.261, 10.732], [1.436, 5.762, 9.588], [1.968, 1.731, 9.45], [9.842, 1.138, 14.168], [4.588, 3.969, 9.03], [5.538, 5.096, 9.711], [3.598, 0.368, 7.584], [8.024, 10.09, 8.328], [1.993, 6.474, 10.996], [7.056, 6.532, 12.374], [4.524, 2.376, 5.894], [1.084, 0.961, 5.663], [5.212, 10.276, 5.578], [9.383, 9.387, 5.774], [9.119, 9.322, 11.169], [9.184, 5.045, 11.575], [5.578, 3.326, 12.383], [1.238, 4.073, 5.76], [2.177, 0.593, 8.373], [4.113, 4.438, 7.552], [7.363, 1.718, 13.322], [6.049, 7.687, 5.564], [5.547, 7.695, 9.354], [2.629, 0.649, 5.182], [8.175, 9.552, 9.846], [8.418, 0.523, 13.75], [6.734, 9.429, 7.564], [9.28, 9.691, 7.38], [1.032, 0.646, 7.25], [8.146, 2.98, 10.317], [2.515, 2.232, 12.148], [1.346, 7.907, 10.771], [10.432, 10.447, 5.081], [4.257, 4.004, 5.994], [8.423, 9.991, 12.471], [1.335, 6.05, 12.462], [1.548, 9.466, 10.678], [0.517, 3.263, 11.046], [0.467, 5.274, 8.392], [6.039, 1.812, 12.288], [9.225, 7.746, 11.471], [2.76, 10.009, 11.542], [6.55, 6.152, 5.877], [5.376, 9.659, 23.107], [7.842, 8.239, 21.764], [2.826, 9.782, 23.22], [9.772, 0.244, 17.434], [2.508, 2.061, 14.984], [0.109, 1.136, 21.167], [2.808, 2.822, 16.815], [10.349, 9.81, 23.263], [9.678, 1.236, 22.91], [3.945, 7.78, 17.015], [0.073, 8.07, 21.176], [9.398, 2.343, 18.864], [9.445, 4.573, 22.777], [4.39, 3.817, 15.851], [6.764, 1.124, 17.404], [6.806, 6.574, 19.697], [4.43, 2.792, 18.447], [10.482, 4.551, 21.088], [2.938, 6.44, 23.148], [7.866, 4.388, 21.593], [5.628, 1.302, 19.125], [0.441, 2.899, 23.057], [8.311, 6.265, 23.238], [6.598, 9.844, 21.537], [7.855, 10.188, 15.053], [2.735, 4.808, 17.516], [5.343, 4.783, 21.118], [3.981, 5.807, 16.006], [5.406, 1.183, 21.301], [5.112, 7.79, 18.783], [4.081, 8.122, 22.658], [1.771, 2.895, 21.531], [7.926, 9.958, 17.823], [2.594, 8.149, 21.244], [1.482, 9.845, 21.614], [2.305, 5.972, 14.811], [4.133, 0.936, 22.911], [0.624, 1.266, 18.769], [1.332, 6.457, 19.45], [9.503, 7.914, 22.815], [0.251, 6.325, 23.119], [5.238, 8.357, 20.9], [2.671, 4.687, 21.303], [6.718, 2.726, 20.047], [5.658, 1.626, 23.919], [5.205, 4.662, 19.005], [9.091, 8.172, 18.315], [8.528, 2.845, 23.619], [6.807, 6.214, 21.72], [0.888, 4.775, 18.368], [7.917, 0.755, 22.189], [1.523, 2.98, 19.495], [4.2, 4.823, 22.812], [7.781, 6.409, 17.876], [9.344, 5.343, 18.769], [4.544, 9.918, 18.62], [5.663, 6.023, 17.412], [3.357, 2.9, 22.981], [1.118, 9.886, 19.55], [4.097, 6.262, 19.406], [7.183, 4.34, 18.156], [5.429, 6.652, 23.094], [2.611, 1.031, 21.389], [1.564, 6.349, 21.55], [8.409, 3.767, 19.647], [0.776, 3.072, 17.081], [5.889, 4.178, 23.599], [6.747, 8.349, 17.429], [3.256, 9.679, 17.062], [8.35, 6.562, 15.921], [0.513, 8.129, 18.732], [6.718, 2.692, 22.679], [7.136, 10.271, 19.6], [9.067, 2.506, 16.321], [10.409, 7.012, 14.446], [9.718, 4.447, 15.034], [1.421, 8.783, 17.108], [4.102, 10.291, 15.425], [2.342, 0.972, 17.64], [5.157, 5.457, 12.339], [2.966, 0.4, 13.532], [10.453, 9.404, 15.335], [5.586, 1.735, 15.29], [5.003, 6.269, 14.364], [1.024, 3.577, 13.681], [0.049, 10.068, 10.942], [6.549, 7.982, 14.892], [0.288, 6.104, 16.887], [4.8, 9.615, 10.199]]}, "structure_after_r2SCAN": {"cell_angstrom": [10.5, 10.5, 29.0], "elements": "Si Si O O Si O Si O Si Si O O O O O O Si O O Si O O Si O O O O O Si O O O O Si O O Si Si O O Si O Si Si O O Si Si O O O O O O Si O O O O O O O Si O O Si O Si Si O O Si O O O O O O Hf O Hf O O O Hf O O O O O O O Hf O O Hf O O O Hf O Hf Hf Hf Hf O Hf O Hf Hf O Hf O O O O O Hf O O Hf Hf O O Hf Hf O O O O O O O O O Hf Hf O O O Hf O Hf Hf O Sr O O O O O Eu Eu Sr Sr O Sr O Sr O Sr", "tags": "01010000111000011101111001001111111001100001110001010110001110011110111022211112211121111122122211112122122121122121211221212111121112221121111211111111111111111", "positions_angstrom": [[4.026, 0.804, 6.051], [9.651, 5.755, 15.389], [7.85, 9.579, 5.204], [1.752, 8.388, 13.774], [6.425, 9.243, 5.962], [7.815, 1.216, 8.418], [9.622, 6.257, 5.88], [5.628, 2.714, 8.698], [8.206, 6.368, 11.375], [2.092, 2.714, 10.722], [3.539, 6.555, 11.162], [0.784, 2.546, 5.36], [5.471, 4.987, 5.411], [0.204, 5.222, 5.179], [9.85, 6.064, 7.498], [7.755, 6.314, 9.82], [6.99, 2.124, 9.502], [1.965, 9.668, 9.078], [6.724, 6.075, 7.472], [6.342, 6.394, 9.023], [9.854, 4.328, 9.085], [3.355, 3.672, 10.115], [9.515, 3.842, 10.541], [9.876, 7.841, 5.533], [8.093, 5.905, 5.37], [4.975, 0.456, 12.781], [2.8, 4.302, 5.299], [1.184, 4.244, 7.372], [1.373, 6.81, 13.768], [6.335, 1.2, 10.71], [1.52, 5.724, 9.51], [1.993, 1.739, 9.435], [9.727, 0.985, 14.142], [4.571, 3.954, 9.032], [5.514, 5.088, 9.704], [3.598, 0.368, 7.584], [8.024, 10.09, 8.328], [1.981, 6.481, 10.912], [6.939, 6.467, 12.364], [4.524, 2.376, 5.894], [1.084, 0.961, 5.663], [5.212, 10.276, 5.578], [9.383, 9.387, 5.774], [9.048, 9.263, 11.163], [9.119, 5.012, 11.597], [5.45, 3.137, 12.394], [1.238, 4.073, 5.76], [2.177, 0.593, 8.373], [4.113, 4.438, 7.552], [7.209, 1.55, 13.4], [6.049, 7.687, 5.564], [5.511, 7.686, 9.281], [2.629, 0.649, 5.182], [8.147, 9.502, 9.823], [8.298, 0.365, 13.759], [6.734, 9.429, 7.564], [9.28, 9.691, 7.38], [1.032, 0.646, 7.25], [8.135, 2.959, 10.321], [2.473, 2.132, 12.137], [1.185, 7.839, 10.65], [10.432, 10.447, 5.081], [4.257, 4.004, 5.994], [8.283, 9.914, 12.43], [1.328, 5.938, 12.328], [1.45, 9.389, 10.597], [0.489, 3.221, 11.041], [0.467, 5.274, 8.392], [5.953, 1.64, 12.276], [9.144, 7.697, 11.508], [2.69, 9.874, 11.447], [6.55, 6.152, 5.877], [5.281, 9.36, 22.879], [7.746, 7.941, 21.536], [2.731, 9.484, 22.992], [9.563, 0.049, 17.34], [2.512, 1.851, 14.964], [0.018, 0.844, 20.936], [2.605, 2.622, 16.814], [10.254, 9.512, 23.035], [9.582, 0.937, 22.682], [3.698, 7.501, 17.001], [-0.035, 7.755, 20.954], [9.328, 2.22, 18.76], [9.35, 4.275, 22.549], [4.218, 3.661, 15.88], [6.56, 0.875, 17.224], [6.691, 6.166, 19.471], [4.249, 2.486, 18.268], [10.434, 4.266, 20.88], [2.842, 6.141, 22.92], [7.771, 4.089, 21.365], [5.44, 0.986, 18.934], [0.346, 2.6, 22.829], [8.215, 5.967, 23.01], [6.502, 9.545, 21.309], [7.799, 9.943, 15.04], [2.412, 4.612, 17.333], [5.254, 4.488, 20.925], [3.776, 5.609, 15.974], [5.31, 0.885, 21.073], [4.957, 7.446, 18.626], [3.986, 7.824, 22.43], [1.676, 2.596, 21.303], [7.724, 9.711, 17.566], [2.498, 7.85, 21.016], [1.387, 9.547, 21.386], [2.137, 5.752, 14.724], [4.037, 0.637, 22.683], [0.436, 0.941, 18.629], [1.204, 6.17, 19.247], [9.408, 7.616, 22.587], [0.155, 6.027, 22.891], [5.167, 8.025, 20.689], [2.576, 4.389, 21.076], [6.452, 2.604, 19.693], [5.563, 1.328, 23.691], [5.185, 4.316, 18.789], [8.904, 7.956, 18.063], [8.433, 2.547, 23.391], [6.712, 5.916, 21.493], [0.64, 4.476, 18.273], [7.821, 0.457, 21.961], [1.442, 2.674, 19.25], [4.105, 4.524, 22.584], [7.652, 6.195, 17.632], [9.163, 5.198, 18.728], [4.368, 9.679, 18.506], [5.543, 5.776, 17.246], [3.262, 2.601, 22.754], [0.969, 9.556, 19.353], [4.013, 5.854, 19.199], [7.167, 4.059, 17.734], [5.334, 6.353, 22.867], [2.516, 0.732, 21.162], [1.469, 6.051, 21.322], [8.199, 3.572, 19.401], [0.564, 2.857, 16.873], [5.794, 3.88, 23.371], [6.542, 8.081, 17.28], [3.069, 9.419, 16.99], [8.16, 6.401, 15.676], [0.31, 7.796, 18.538], [6.623, 2.394, 22.451], [6.985, 10.024, 19.378], [8.808, 2.379, 16.227], [10.292, 6.824, 14.298], [9.517, 4.266, 14.854], [1.237, 8.515, 16.962], [4.001, 9.984, 15.382], [2.108, 0.69, 17.474], [5.01, 5.319, 12.3], [2.857, 0.146, 13.503], [10.312, 9.194, 15.238], [5.308, 1.633, 15.244], [4.797, 6.112, 14.329], [0.932, 3.331, 13.752], [-0.022, 10.019, 10.956], [6.383, 7.813, 14.666], [-0.01, 5.891, 16.788], [4.778, 9.564, 10.237]]}, "run_times": ["melt and quench of 2 cells with the learned potential PET-MAD, 64 runs (161 atoms): 1,931 to 5,747 s each on 4 vCPUs (AMD EPYC, Intel Xeon).", "r²SCAN relaxation in VASP, 128 runs (161 atoms): 1,063 to 5,224 s each on 16 vCPUs (AMD EPYC, Intel Xeon).", "HSE06 single point in VASP, 4 runs (161 atoms): 1,303 to 2,457 s each on 16 vCPUs (AMD EPYC, Intel Xeon)."]}